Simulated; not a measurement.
{"formula": "NiAsO4", "space_group": "I4_1md", "property": "dielectric response", "method": {"name": "r²SCAN+U (U = 2.4 eV on Ni) finite displacements for the vibrations and the Born charges, by forces and Berry phases, and HSE06 perturbation theory for the electronic permittivity, at 0 K, in its magnetic order", "program": "dft", "known_error": "In our tests of this method on magnetic insulators in which HSE06 gave a value, most of them with a U, the electronic permittivity was typically 5% from the measured one (12 crystals, whose mean errors reached 10%), and the static one typically 7% (15, many measured at room temperature, whose mean errors reached 21%)."}, "notes": ["Perturbation theory here doesn't take r²SCAN with spin, so the electronic permittivity is HSE06's, on the same structure.", "The indices and the reflectance, at normal incidence, hold well below the gap and above the vibrations, and the polarisability is by Clausius and Mossotti's relation. A single permittivity is a mean over directions, and the single index and the reflectance follow from the mean electronic permittivity. The principal indices are listed lowest first, and the birefringence is their spread.", "Tensors have x along a and y in the plane of a and b, and a Born tensor is that of the atom at its site's listed position, with a row for each direction of the field. An element's sites are numbered in the structure's order.", "The listed frequencies are harmonic, at Γ and transverse, with each degenerate set given once. Stability away from Γ wasn't calculated.", "The static permittivity is for a cell that keeps its shape, so it leaves out any part from a piezoelectric strain.", "The remaining notes are on the crystal's structure and ground state.", "In our tests on oxides, the gap in r²SCAN with a U missed measured ones by 0.5 eV on average, and was about as often too wide as too narrow.", "r²SCAN+U can choose the wrong magnetic order, or give one to a crystal that really has none."], "caution": "Some of these results are doubtful; see the notes after them.", "values": {"static_permittivity": 21.1, "electronic_permittivity": 8.28, "ionic_permittivity": 12.8, "refractive_index": 2.88, "principal_refractive_indices": [2.647, 2.647, 3.288], "birefringence": 0.641, "reflectance_below_the_gap": 0.234, "electronic_polarisability_Å3_per_formula_unit": 9.48, "static_permittivity_tensor": [[23.1, 0, 0], [0, 23.1, 0], [0, 0, 16.9]], "electronic_permittivity_tensor": [[7.01, 0, 0], [0, 7.01, 0], [0, 0, 10.8]], "born_charges_e": [{"site": "Ni", "mean": 1.46, "tensor": [[1.98, 0, 0], [0, 0.24, 0], [0, 0, 2.15]]}, {"site": "As", "mean": 4.93, "tensor": [[6.42, 0, 0], [0, 1.53, 0], [0, 0, 6.85]]}, {"site": "O1", "mean": -1.05, "tensor": [[-1.41, 0, 0], [0, 0.06, -1.39], [0, 0.81, -1.78]]}, {"site": "O2", "mean": -2.15, "tensor": [[-1.06, 0, 0], [0, -2.67, -0.15], [0, 0.78, -2.72]]}], "infrared_active_frequencies_cm-1": [180, 220, 301, 323, 333, 421, 505, 528, 540, 595, 639, 643, 669, 773], "permittivity_that_each_adds": [7.57, 0.33, 1.89, 0.15, 0.39, 0.07, 0.0, 1.17, 0.3, 0.51, 0.03, 0.22, 0.09, 0.04], "other_optical_frequencies_cm-1": [141, 224, 284, 315, 397, 414, 581, 616, 751, 765], "highest_polar_longitudinal_frequency_cm-1": 784}, "structure": {"cell": {"a": 6.273, "c": 5.7}, "sites": [["Ni", "4a", 0, 0, 0], ["As", "4a", 0, 0, 0.4881], ["O", "8b", 0, 0.188, 0.254], ["O", "8b", 0, 0.1901, 0.732]], "relaxed_in": "r²SCAN+U (U = 2.4 eV on Ni)", "starting_structure": "a calculated one from the Alexandria database"}, "ground_state": {"method": "r²SCAN+U", "program": "dft", "energy_above_hull_meV_per_atom": 104, "magnetic_order": "ferromagnetic"}, "notes_on_the_results": {"notes": ["Of the 12.8 that the ions add to the mean permittivity, 7.57 comes from the vibration at 180 cm⁻¹ (kinetic energy 55% As, 25% Ni and 20% O), 1.89 from that at 301 cm⁻¹ (54% Ni and 45% O) and 1.17 from that at 528 cm⁻¹ (85% O and 13% As). The polar vibrations' mean frequency, weighted by what each adds and taken over inverse squares, is 216 cm⁻¹.", "The lowest optical vibration's kinetic energy is 100% O, and the highest one's 96% O.", "Where the gap without exact exchange is narrow or closed, as it is here, HSE06's electronic permittivity can be far off.", "For comparison, the crystal was relaxed again and calculated wholly in PBEsol, with a U of 6.2 eV on Ni. Its volume there is 1.5% larger. Its gap on the k-mesh is then 0.16 eV. That gives a mean electronic permittivity of 17.29 and a static one of 30.7, with the lowest vibration at 125 cm⁻¹. That relaxation, and any run in PBEsol with phonons or Berry phases, count in this record's times, but not in its values."]}, "run_times": {"this_property": ["r²SCAN+U finite-difference Γ-point phonons with their ground state (12 atoms, 7×7×7 k-mesh, spin-polarised): 5.0 min on 16 vCPUs (Intel Xeon).", "r²SCAN+U single point with Berry-phase polarisation, 5 runs (12 atoms, 7×7×7 k-mesh, spin-polarised): 30 to 46 s each on 4 vCPUs (Intel Xeon), summing to 3.5 min.", "r²SCAN+U single point with Berry-phase polarisation, 10 runs (12 atoms, 7×7×7 k-mesh, spin-polarised): 19 to 43 s each on 16 vCPUs (Intel Xeon), summing to 4.8 min.", "HSE06 single point (12 atoms, 4×4×4 k-mesh, spin-polarised): 63 s on 16 vCPUs (Intel Xeon).", "HSE06 DFPT permittivity and Born charges with their ground state (12 atoms, 4×4×4 k-mesh, further k-points of its own for the field's response, spin-polarised): 3.0 min on 16 vCPUs (AMD EPYC).", "PBEsol+U single point, 6 runs (12 atoms, spin-polarised): from 5 s (45 k-points, light settings) to 19 s (360 k-points) on 4 vCPUs (AMD EPYC), summing to 69 s.", "PBEsol+U search for the lowest filling of the orbitals, 2 runs (12 atoms, 3×3×3 k-mesh, spin-polarised, light settings): 6 to 7 s each on 4 vCPUs (AMD EPYC).", "PBEsol+U relaxation (12 atoms, 192 k-points, spin-polarised, 5 steps): 27 s on 4 vCPUs (AMD EPYC).", "PBEsol+U single point with band energies (12 atoms, 7×7×7 k-mesh, bands at 107 k-points, spin-polarised): 15 s on 16 vCPUs (AMD EPYC).", "PBEsol+U single point with band energies, 2 runs (12 atoms, 7×7×7 k-mesh, spin-polarised): 21 s (bands at 17 k-points) and 23 s (bands at 24 k-points) on 4 vCPUs (AMD EPYC).", "PBEsol+U DFPT Γ-point phonons, permittivity and Born charges with their ground state (12 atoms, 7×7×7 k-mesh, further k-points of its own for the field's response, spin-polarised): 2.2 min on 16 vCPUs (Intel Xeon).", "Together these used 4.7 vCPU-hours."]}}